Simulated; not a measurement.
{"formula": "Y3ZnGa2", "space_group": "P-3m1", "property": "orbital make-up of the electronic states", "method": {"name": "r²SCAN, with Löwdin's projections of the states", "program": "our DFT code", "known_error": "In our tests on 61 crystals, our DFT code and VASP agreed within 0.05 eV on a centre and 1 point on a share nine times in ten, but another choice of orbitals often changes a share by 10 to 60% of itself, and typically moves a centre by 0.1 eV, or by 0.3 for an early metal's d and 0.7 for a metal's p."}, "notes": ["Our DFT code projects the states on free atoms' orbitals, made orthogonal by Löwdin's method, and our own script averages over energy, so counts and shares are approximate.", "A shell's centre is the mean energy of the middle 80% of its filled states, over all its element's atoms, and its marks are the means around their 10% and 90% points. Its count includes its share of the bonds, so a formally empty shell has one too.", "In our tests against measurement (in arXiv:1505.05245 and arXiv:2007.11150), r²SCAN put the d states of Zn and Cd 1.6 to 3.2 eV too high.", "Energies are from the Fermi level, and states are counted down to −17 eV. A shell may have gaps between its marks, so its centre is a mean and needn't be a level. Weight in a distant band can pull a mark far out, and the centre too.", "Densities of states are of both spins, and are converged to about 5%, except beside narrow peaks and in dips. Those at the Fermi level are averaged over about 0.1 eV, so beside a steep edge they take in its tail.", "The rest of the states lies in shells that aren't named, such as most elements' outer s, or in no orbital, as between the atoms. Most metals' empty p shells aren't projected on, so their neighbours' counts and shares take in part of that weight.", "The d shell of Y is wide enough to take in part of the neighbours' states, so its weight in the filled states and at the Fermi level can be too high."], "structure": {"cell": {"a": 5.037, "c": 12.349}, "sites": [["Y", "2c", 0, 0, 0.25], ["Y", "2d", "1/3", "2/3", 0.0822], ["Y", "2d", "1/3", "2/3", 0.5824], ["Zn", "2d", "1/3", "2/3", 0.8322], ["Ga", "1a", 0, 0, 0], ["Ga", "1b", 0, 0, 0.5], ["Ga", "2d", "1/3", "2/3", 0.3274]], "relaxed_in": "r²SCAN", "starting_structure": "a calculated one from the Alexandria database"}, "values": {"filled_shells": {"Y 4d": {"electrons_per_atom": 2.2, "centre_eV": -2.0, "lower_mark_eV": -5.7, "upper_mark_eV": -0.2}, "Zn 3d": {"electrons_per_atom": 9.9, "centre_eV": -7.34, "lower_mark_eV": -7.4, "upper_mark_eV": -7.3}, "Ga 4s": {"electrons_per_atom": 1.2, "centre_eV": -6.39, "lower_mark_eV": -7.6, "upper_mark_eV": -3.9}, "Ga 4p": {"electrons_per_atom": 2.4, "centre_eV": -1.95, "lower_mark_eV": -4.6, "upper_mark_eV": -0.7}}, "states_at_the_fermi_level_per_eV_per_atom": 0.52, "mean_states_per_eV_per_atom_in_ranges_from_the_fermi_level": {"−1.5 to 0 eV": 0.59, "−0.3 to 0 eV": 0.62, "0 to 0.3 eV": 0.43, "0 to 1.5 eV": 0.76}, "shares_at_the_fermi_level_percent": {"Y 4d": 76, "Ga 4p": 13, "Ga 4s": 2, "the rest": 9}, "states_at_the_fermi_level_per_eV_per_atom_of_its_element": {"Y 4d": 0.8, "Zn 3d": 0.012, "Ga 4s": 0.028, "Ga 4p": 0.2}}, "ground_state": {"method": "r²SCAN", "program": "our DFT code", "energy_above_hull_meV_per_atom": 56, "magnetic_order": "none"}, "notes_on_the_results": {"notes": ["Within 1.5 eV of the Fermi level the density of states, per eV and atom and averaged over about 0.1 eV, is highest (1.46) at +1.25 eV. Within 1.5 eV of the Fermi level it is lowest (0.36) at +0.60 eV."]}, "run_times": {"this_property": ["Our DFT code, r²SCAN single point with density of states (12 atoms, 192 k-points, 1,350-point k-mesh for the density of states): 22 s on 16 vCPUs (AMD EPYC)."]}}